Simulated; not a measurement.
{"film": "amorphous In–Ga–Zn oxide (In:Ga:Zn = 5:1:3)", "defect": "an oxygen vacancy", "method": "Plane-wave PAW DFT in VASP 6.6.1, with the potentials In_d, Ga_d_GW, Zn, O and H, at 450 eV, in a periodic amorphous cell of about 72 metal atoms, made self-consistent at the one k-point (¼, ¼, ¼). Each run begins with a rough one in PBEsol, which in a charged cell gives a BRMIX warning, as it starts from neutral atoms. Every run is a single point at a structure that r²SCAN relaxed in our DFT code, in a cell that a learned potential had quenched. A defect's structure is a minimum from a search about one site. It needn't be the lowest there, nor its charge the stable one. The cell has one defect for about 100 O, and a uniform background cancels any charge. Its O are matched to the perfect film's by the least movement, which also names any vacant site, and a distance from the defect is from the nearest of that site and its H. r²SCAN and LAK are meta-GGAs, and HSE06 is a screened hybrid. A quadrupole coupling, as NMR sees it, is C_Q = eQV_zz/h, where V_zz is the largest principal value in size of the electric field gradient at the nucleus, with the atoms at rest and no spin. η is that tensor's asymmetry, from 0 to 1, and near 1 the sign of C_Q means little. Q is 2.85783 for ²H, −25.58 for ¹⁷O, 772 for ¹¹⁵In, 107 for ⁷¹Ga and 122 for ⁶⁷Zn, in mb (Pyykkö, Mol. Phys. 116, 1328, 2018), the last good to 8%. The cores are frozen, so their polarisation is left out. The atoms described are any H, any hydroxyl's O, the nearest metal to any H on metal and, where electrons are trapped, the nearby metal or pair of metals whose spheres gain most s electrons in r²SCAN. Beside an H, those must also match the metals that hold the electrons in our DFT code. If that leaves no O or no metal, the most changed one is added, which is that within 4 Å whose 1s level the defect moves most, up or down. In, Ga and Zn count as bonded to O within 2.65, 2.35 and 2.5 Å, and to H within 2.45, 2.2 and 2.25, and H to O within 1.3.", "film's_making": "The film is modelled by 6 cubic, periodic and stoichiometric cells of 168 atoms, with no surface and no hydrogen of their own. A learned potential cooled each from a melt, at 10 K/ps from 1,900 to 700 K, at no pressure. 2 more of this film's cells were dropped for beginning to crystallise. r²SCAN relaxed the cells to zero pressure, though a cube keeps a shear stress of about 1 GPa, and aged them: it put a vacancy (neutral, and +2) or a proton at each O, or a hydride beside each metal atom, relaxed, undid that and relaxed again, and kept any form that was over 0.04 eV lower with no O–O or metal–metal bond. A wider search can still find lower ones. A sputtered or ALD film isn't made so, and its structure may differ.", "known_errors": "Against PySCF's r²SCAN with all electrons in 11 small molecules, the gradients at In, Ga and Zn were on average 10 to 12% too small with the usual potentials, and 2 to 4% with semicore ones, which free the next s and p shells. With either they were about 4% too small at O, and 3% too large at H. In four cells of amorphous InGaZnO₄, semicore potentials raised In's by 10%, Ga's by 9% and Zn's by 4%. No value here is corrected for that. In five defects' cells with the usual potentials, a cutoff of 600 eV or four k-points moved an element's in r²SCAN by under 1% on average. No larger cell was tried, and no second code has repeated a film.", "lab_check": "Against seven measured couplings of Zn, Ga and O in crystalline oxides and hydroxides, r²SCAN's median miss was 20%, which misses our bar of 15%, LAK's 20% and HSE06's 18%. r²SCAN's were 20 to 26% too small at three Ga, 43% at the one Zn, and up to 17% too large at three O. With semicore potentials, which we tried afterwards, its median miss was 18%. We found none at In or H, or in a film.", "series": "Quadrupole couplings: oxygen vacancies in amorphous In–Ga–Zn oxide (In:Ga:Zn = 5:1:3)", "cell": {"name": "cell 2, site 113", "atoms_with_no_defect": "In40 Ga8 Zn24 O96", "side_Å": 12.97, "film's_density_g/cm³": 6.31}, "charge": "+2", "metals_about_the_vacant_site_in_the_perfect_film": "InGaZn2", "atoms_within_4_Å_of_the_defect_or_described_below,_by_their_numbers_in_this_cell,_xyz_in_Å": "the vacant site: 0.00 0.00 0.00; Zn 56: 0.12 1.69 -1.12; O 90: 0.09 -2.01 -1.09; Zn 54: -1.53 -1.08 -1.32; O 82: 1.50 0.66 -1.99; In 36: 2.16 -1.06 -0.93; O 151: -1.10 1.53 1.98; O 76: -1.38 0.64 -2.30; O 80: -0.31 -1.71 2.25; O 89: 1.29 2.50 0.41; Ga 45: -0.43 0.06 2.90; O 124: 1.44 0.26 2.79; O 85: 3.14 0.33 0.41; Ga 47: 2.32 1.43 1.66; O 72: -1.38 2.88 -0.51; O 109: 2.16 -2.32 0.77; O 137: -3.07 -1.30 -0.20; In 37: 0.28 -3.28 0.63; Zn 70: -2.77 1.70 -1.49; In 7: -0.22 3.57 1.52", "about_this_form": ["The film doesn't go back once this defect is undone, so its changes include a lasting rearrangement."], "nuclei": [{"nucleus": "¹⁷O of atom 151", "is": "the most changed O within 4 Å", "neighbours_(and_how_many_O_each_metal_has)": "Ga at 1.86 Å (4 O), In at 2.10 Å (5 O), In at 2.27 Å (6 O)", "from_the_defect_Å": 2.73, "in_the_perfect_film": "Ga at 1.84 Å (4 O), Zn at 2.00 Å (4 O), In at 2.20 Å (6 O), In at 2.44 Å (6 O)", "moved_from_there_Å": 0.29, "in_the_perfect_film_in_r²SCAN": {"C_Q_MHz": -3.96, "η": 0.39}, "C_Q_MHz": {"r²SCAN": -5.75, "LAK": -5.42, "HSE06": -6.03}, "η": {"r²SCAN": 0.8, "LAK": 0.79, "HSE06": 0.8}}, {"nucleus": "⁶⁷Zn of atom 56", "is": "the most changed metal within 4 Å", "neighbours": "O at 1.93, 2.01, 2.09 and 2.17 Å; nearest metal Zn at 2.92 Å", "from_the_defect_Å": 2.03, "in_the_perfect_film": "O at 1.96, 2.00, 2.09, 2.11 and 2.35 Å; nearest metal Zn at 2.97 Å", "moved_from_there_Å": 0.12, "in_the_perfect_film_in_r²SCAN": {"C_Q_MHz": -12.1, "η": 0.42}, "C_Q_MHz": {"r²SCAN": 48.3, "LAK": 49.4, "HSE06": 48.4}, "η": {"r²SCAN": 0.44, "LAK": 0.43, "HSE06": 0.49}}], "other_atoms_within_4_Å": {"columns": "the atom (and its neighbours), its distance from the defect in Å, C_Q in MHz in the perfect film in r²SCAN, the same here in r²SCAN, LAK and HSE06, and η here in r²SCAN", "rows": ["O 90 (In2Zn2) 2.28 2.04 -1.56 -1.44 -1.65 0.25", "Zn 54 (4 O, was 5 O) 2.29 16.1 24.8 25.2 25.1 0.55", "O 82 (InZn2) 2.58 2.62 4.54 4.20 4.75 0.04", "In 36 (6 O) 2.58 124 206 204 217 0.42", "O 76 (InZn3) 2.76 -1.60 -2.72 -2.63 -2.87 0.09", "O 80 (In3Ga) 2.84 3.06 2.47 2.28 2.64 0.91", "O 89 (In2GaZn) 2.85 -2.70 2.42 2.41 -2.47 0.98", "Ga 45 (4 O) 2.93 12.8 18.0 18.0 18.8 0.29", "O 124 (InGa2) 3.15 4.87 4.92 4.60 5.16 0.45", "O 85 (In2Ga) 3.18 4.18 3.88 3.52 4.13 0.62", "Ga 47 (4 O) 3.19 -10.9 10.0 10.1 10.3 0.34", "O 72 (In2Zn2, was In3Zn2) 3.24 1.32 1.88 1.75 1.94 0.33", "O 109 (In3Zn) 3.26 2.25 2.35 2.25 2.42 0.34", "O 137 (GaZn2) 3.34 3.31 3.59 3.38 3.68 0.61", "In 37 (6 O) 3.35 -207 -209 -208 -220 0.70", "Zn 70 (4 O) 3.58 -19.7 16.5 16.9 16.9 0.78", "In 7 (6 O) 3.89 -178 -144 -143 -150 0.86"]}, "run_times": ["r²SCAN ground state, with core levels and field gradients, in VASP, 2 runs (167 to 168 atoms): 593 to 594 s each on 16 vCPUs (Intel Xeon).", "LAK ground state, with core levels and field gradients, in VASP (167 atoms): 1,483 s on 16 vCPUs (AMD EPYC).", "HSE06 ground state, with core levels and field gradients, in VASP (167 atoms): 2,680 s on 16 vCPUs (Intel Xeon)."]}